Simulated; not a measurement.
{"formula": "Y6MoO12", "space_group": "R-3", "property": "refractive index and optical absorption", "method": {"name": "r²SCAN by independent particles, moved to HSE06's gap, without excitons, local fields, phonons or spin–orbit coupling", "program": "dft", "known_error": "In our tests on 54 crystals with direct gaps over 1.2 eV, it missed the refractive index measured below the gap by 3% on average, while Abbe numbers were about a quarter too high, and absorption near the edge was often only half the measured."}, "notes": ["The onsets share the error of HSE06's gap. In our tests on 25 oxides of early transition metals to which it gave 2 to 4 eV, HSE06 missed the measured gap, mostly an edge of absorption, by 0.4 eV on average, and was usually too wide.", "Coordinates of k are in the reciprocal axes of the conventional cell.", "The remaining notes are on the crystal's structure and ground state.", "The gap in r²SCAN is typically 20 to 30% too narrow, by our tests."], "structure": {"cell": {"a": 9.75, "c": 9.326}, "sites": [["Y", "18f", 0.0424, 0.2551, 0.6439], ["Mo", "3a", 0, 0, 0], ["O", "18f", 0.032, 0.2235, 0.4003], ["O", "18f", 0.0382, 0.1828, 0.888]], "relaxed_in": "r²SCAN", "starting_structure": "a calculated one from the Materials Cloud three-dimensional crystals database, as copied in the data set Massive Atomic Diversity"}, "values": {"refractive_index_at_long_wavelengths": 2.08, "electronic_permittivity": 4.32, "refractive_index_at_589_nm": 2.15, "refractive_index_at_589_nm_by_polarisation": {"across c": 2.16, "along c": 2.12}, "birefringence_at_long_wavelengths": 0.043, "birefringence_at_589_nm": 0.043, "abbe_number": 20, "onset_of_direct_absorption_at_1_per_μm_eV": 3.71, "onset_above_band_gap_eV": 0.07, "onset_of_direct_absorption_at_10_per_μm_eV": 4.02, "direct_absorption_at_589_nm_per_μm": 0, "efficiency_of_an_ideal_solar_cell_0.5_μm_thick_by_direct_absorption_percent": 0.5}, "ground_state": {"method": "r²SCAN", "program": "dft", "energy_above_hull_meV_per_atom": 0, "magnetic_order": "none"}, "notes_on_the_results": {"notes": ["Every transition is moved up by 1.03 eV, which makes the least direct gap 3.71 eV, as in HSE06. The band gap in HSE06 is 3.65 eV, and without phonons nothing is absorbed between the two.", "The transition across r²SCAN's least direct gap, at a point near k = (0.53, 0.27, 0.07), is weak: its Kane energy 2|p|²/m is 0.02 eV, as a mean over polarisations (0.02 across c and 0.01 along c). No transition at that point up to 3.0 eV higher has a mean Kane energy of 1 eV.", "The polarisations' onsets lie close together: their spread, from where one reaches 1 per μm to where all do, is 0.01 eV.", "Up to 11 eV, the mean ε₂, smoothed, has peaks of 4.9 at 4.6 eV, 1.3 at 6.6 eV, 5.4 at 8.6 eV and 5.9 at 9.7 eV."]}, "run_times": {"this_property": ["HSE06 single point with band energies (19 atoms, 54 k-points, bands at 4 k-points): 1.7 min on 16 vCPUs (AMD EPYC).", "r²SCAN single point with independent-particle optics, 2 runs (19 atoms, 81 k-points): 13 s (1 k-point for the optics, 65 empty bands) and 17 min (91 empty bands) on 4 vCPUs.", "Together these used 96 vCPU-minutes."]}}